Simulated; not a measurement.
{"material": "amorphous Ta₆₅Ir₂₁Si₁₄", "nominal_atomic_percent": {"Ir": 21.0, "Si": 14.0, "Ta": 65.0}, "how_its_cells_were_made": "The learned potential PET-MAD-S 1.6 cooled 6 melts of about 100 atoms (starting temperature 3300 to 3600 K) at 36 to 40 K/ps, with its pressure corrected to DFT's, to 45% of their starting temperature, and then to 300 K in a few ps. VASP, in r²SCAN at one k-point, without spin, then relaxed each glass's atoms and volume at 0 K. So fast a quench leaves more disorder than a real glass has, and the composition may really crystallise or unmix.", "cell": "Number 4 of 6. One cell's values scatter about the glass's.", "atoms_in_the_cell": {"Ir": 21, "Si": 14, "Ta": 65}, "structure": {"method": "A learned potential's quench, relaxed in r²SCAN by VASP.", "cubic_cell_side_angstrom": 11.927, "positions_angstrom": {"Ir": [[4.66, 9.2, 5.64], [6.03, 0.61, 10.97], [6.66, 6.22, 2.64], [9.47, 4.4, 6.48], [10.02, 8.56, 4.73], [10.5, 4.12, 3.94], [3.85, 7.97, 10.23], [0.71, 2.78, 2.6], [4.19, 11.79, 7.21], [4.17, 11.88, 2.64], [1.75, 5.04, 6.98], [7.68, 1.05, 3.2], [6.22, 1.74, 7.96], [6.0, 9.62, 10.68], [10.19, 8.24, 2.1], [11.51, 0.26, 5.57], [6.45, 4.94, 0.15], [4.56, 2.97, 11.52], [0.65, 10.41, 8.91], [9.34, 4.65, 10.86], [6.52, 10.58, 3.95]], "Si": [[2.68, 9.69, 7.24], [5.82, 11.29, 8.94], [7.93, 11.02, 11.21], [4.52, 11.41, 4.91], [3.22, 4.01, 9.51], [3.1, 6.59, 3.23], [11.84, 4.44, 10.86], [0.71, 7.14, 7.69], [0.93, 0.61, 3.44], [8.33, 3.18, 4.54], [11.09, 5.99, 2.54], [1.46, 8.55, 10.33], [4.09, 9.85, 0.33], [9.1, 6.79, 9.8]], "Ta": [[10.75, 3.66, 1.14], [8.18, 3.74, 2.01], [7.61, 8.64, 5.98], [8.67, 6.29, 0.94], [3.26, 2.52, 2.54], [1.33, 4.85, 3.96], [5.55, 6.69, 5.09], [11.41, 6.82, 11.81], [9.93, 10.56, 7.35], [11.0, 1.21, 8.09], [9.02, 10.98, 4.7], [2.51, 7.85, 0.71], [4.28, 5.95, 7.93], [0.2, 3.01, 5.94], [7.67, 8.5, 2.91], [4.31, 4.89, 1.8], [6.44, 4.07, 6.38], [8.35, 0.52, 9.03], [0.92, 7.98, 3.08], [2.49, 7.44, 5.6], [8.73, 8.67, 11.73], [3.5, 0.54, 0.22], [8.59, 3.33, 8.55], [10.33, 11.18, 10.47], [5.83, 4.09, 9.23], [8.8, 1.43, 6.3], [11.02, 5.16, 8.47], [1.64, 0.39, 7.39], [6.96, 11.2, 6.66], [6.03, 3.9, 3.65], [3.79, 4.46, 5.14], [1.03, 2.97, 8.84], [1.1, 0.49, 10.42], [11.48, 10.43, 3.33], [8.81, 1.25, 0.63], [8.45, 6.07, 4.71], [1.62, 6.02, 9.86], [10.97, 8.46, 9.44], [11.79, 9.59, 0.32], [1.99, 10.51, 1.81], [5.36, 8.63, 8.01], [8.1, 9.16, 8.87], [3.3, 10.53, 9.71], [3.73, 1.45, 9.48], [6.35, 10.78, 1.34], [1.52, 5.37, 1.15], [11.7, 0.53, 0.96], [11.51, 6.25, 5.45], [1.8, 2.86, 11.74], [7.46, 2.77, 10.97], [4.0, 5.62, 11.21], [2.15, 10.52, 4.67], [9.84, 7.4, 7.2], [10.65, 2.16, 10.58], [10.27, 1.44, 3.4], [4.29, 8.89, 2.96], [6.5, 6.91, 10.26], [9.25, 10.84, 1.71], [3.72, 2.85, 7.24], [2.69, 1.48, 5.02], [0.24, 9.21, 6.21], [5.92, 1.93, 1.54], [5.85, 1.59, 5.19], [5.66, 7.78, 0.74], [7.21, 6.38, 7.64]]}}, "density": {"method": "The volume that VASP's r²SCAN gave after the learned potential's quench.", "known_error": "Against 31 measured amorphous metals it was 3% high on average, and its root-mean-square error in a change was 9%.", "g_per_cm3": 15.8}, "resistivity": {"method": "Calculated by the Kubo–Greenwood formula, in r²SCAN without spin, by our plane-wave PAW DFT code, at 500 eV on a shifted 3×3×3 mesh. The formula's delta function is broadened to a half-width of 0.1 eV at 1/e of its height. The conductivity is averaged over the axes. The structure is VASP's relaxed one, with no thermal motion, so the temperature enters only by the Fermi function. Spin–orbit coupling, localisation beyond the cell, and a real sample's impurities, voids and surfaces are left out.", "known_error": "It narrowly missed our bar on 93 measured amorphous metals with under 40% of Mn, Fe and Co. It was about 10% low on average, and the root-mean-square error of the logarithm was 26% (32% among films), against 53% for one constant. By a split made afterwards, the 71 that are based on transition metals give 21% against 28%, with 83% of clearly different pairs in the right order, where our bar is 85%. All ten that measure over 300 µΩ cm came out at 0.4 to 0.7 of that. Only one of the 93 held nitrogen, and none was a boride or phosphide of an early transition metal.", "at_300_k_microohm_cm": 180.0, "at_other_broadenings_microohm_cm": {"0.05 eV": 185.0, "0.2 eV": 181.0, "0.4 eV": 176.0}, "notes_on_the_results": {"cautions": ["Among the checked alloys that were calculated at 100 to 200 µΩ cm, one constant did as well as this method (22%), so a small difference from another such alloy may not be real."]}}, "density_of_states": {"method": "Our sums over the same levels, in r²SCAN without spin, by our plane-wave PAW DFT code, each broadened by exp(−x²/s²) with s = 0.15 eV, and counting both spins.", "known_error": "It wasn't checked against measurements. A measured Sommerfeld coefficient is larger than the bare one, by the electrons' coupling to vibrations and spins.", "at_the_fermi_level_per_ev_and_atom": 0.65}, "run_times": ["r²SCAN ground state and Kubo–Greenwood sums in our DFT code (100 atoms): 357 s on 16 vCPUs (AMD EPYC)."]}